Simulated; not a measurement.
{"reaction": "SiCpMe3 → SiMe3 + Cp", "what": "Loss of Cp from (cyclopentadienyl)trimethylsilane as a radical, in the gas", "ligands": {"Cp": "cyclopentadienyl", "Me": "methyl"}, "about": "Each species is calculated as one uncharged molecule in vacuum, in its lowest form found, whatever its form in a real solid, liquid or vapour. Molecules are chosen to fill series, and some have never been made.", "series": ["Loss of Cp from MCpMe3 as a radical, in the gas", "Loss of X from SiMe3X as a radical, in the gas", "Loss of Cp from SiCpZ3 as a radical, in the gas"], "method": {"program": "The DFT code, in Gaussian basis sets, with all electrons and scalar relativity (X2C).", "structures": "Shapes, conformers and spins were searched with the learned potential OrbMol-v2. The lowest few of each spin were then relaxed in PBE0-D3(BJ), which also gave the harmonic vibrations. That used x2c-TZVPPall on C and H, and the energies' basis on other atoms.", "energies": "Single points on those structures, each with a search for lower electronic states, in x2c-TZVPPall (quadruple zeta from K on) with added diffuse functions, and with no counterpoise correction. Open shells are unrestricted, and so is a singlet where that lowers it. Each species has the spin that is lowest in ωB97M-V, which is the main method. ωB97M(2) is a double hybrid.", "CCSD(T)": "On restricted Hartree–Fock orbitals, in x2c-TZVPPall, plus MP2's change on going to x2c-QZVPPall with added diffuse functions. Hf to Hg instead have cc-pwCVTZ-PP and cc-pwCVQZ-PP, with core potentials. The valence is correlated, with any shells just under it, and the rest is frozen. It isn't extrapolated to a complete basis.", "thermal_terms": "An ideal gas at 1 bar, of rigid rotors with PBE0-D3(BJ)'s unscaled harmonic vibrations. The entropy of modes under about 100 cm⁻¹ is damped by Grimme's formula. Only one conformer counts, so entropies and free energies of floppy molecules are rough. All the methods share these terms, and the spin–orbit shift.", "charges_and_bond_orders": "Intrinsic charges and spin populations come from the DFT code's own form of intrinsic atomic orbitals, and bond orders are Wiberg–Mayer indices in similar orbitals.", "spin_orbit_coupling": "Only degenerate radicals' first-order lowering is counted, from their PBE0 orbitals, or for a free atom from the DFT code's built-in PBE atom."}, "check_against_measurements": "This reaction counts as unchecked, as the check had too few cases like it. On 36 measured main-group bond enthalpies (nearly all to H, halogens or alkyls, and none of them to Ga or In), ωB97M-V is off by a mean of 10 kJ/mol (3.1%), and passes the marks that were set beforehand.", "check_of_the_search": "Of 139 random reactions that were searched again, with 2.5 times the effort and other random starts, 0 of 263 species and 2 of 32 saddles came out over 4 kJ/mol lower. The largest fall in a barrier was 41 kJ/mol (13%). The reaction enthalpies moved by a mean of 0.1 kJ/mol (0.04%). That leaves out 1 whose repeat hadn't ended.", "products_less_reactants": {"enthalpy_at_298_K_kJ_per_mol": {"ωB97M-V": 325.2, "PBE0-D3(BJ)": 305.7, "r²SCAN-D4": 292.3, "ωB97M(2)": 326.8, "CCSD(T)": 320.8}, "agreement": "The 5 values agree on its sign. They span 35 kJ/mol, or 11% of ωB97M-V's.", "its_parts_kJ_per_mol": {"ωB97M-V electronic energy": 339.1, "spin–orbit shift": 0.0, "PBE0-D3(BJ) zero-point energy": -17.2, "heating to 298 K": 3.3}, "PBE0-D3(BJ)_entropy_at_298_K_J_per_mol_K": 186, "ωB97M-V_Gibbs_energy_at_1_bar_kJ_per_mol": {"298 K": 270, "500 K": 231, "700 K": 193}, "D3(BJ)_dispersion's_part_of_PBE0's_value_kJ_per_mol": 19.4}, "the_broken_bond_in_PBE0-D3(BJ)": {"ligand": "Cp", "binds": "by 1 of its 5 possible donor atoms", "distances_Å": {"Si–C": [1.923, 2.76, 2.761, 3.583, 3.583]}, "sum_of_those_bonds'_orders": 0.86, "relaxed_force_constant_N_per_m": 218, "ligand's_intrinsic_charge_e": -0.34, "ligand's_Bader_charge_e": -0.71, "electronic_energy_to_part_the_unrelaxed_fragments_kJ_per_mol": 376, "their_relaxation_afterwards_kJ_per_mol": {"the rest": 0, "the ligand": -56}}, "ceilings_on_the_rate": {"method": "A rough ceiling, as no path was searched: the equilibrium constant, times the rate at which the two products would rejoin if every collision of hard spheres 5 Å across did so, and at most kT/h. A barrier to rejoining, a change of spin or the need to line up makes the real rate lower, perhaps by powers of ten. It's the forward rate alone, in the high-pressure limit, so a small molecule at a reactor's pressure can be far slower, and a surface far faster. The rates aren't checked against measurements, and an error of 10 kJ/mol changes one 8-fold at 300 °C. The methods share their entropies, whose error can be tenfold too, and isn't in the spread.", "200 °C": {"log10_of_the_rate_per_s": {"PBE0-D3(BJ)": -14.1, "r²SCAN-D4": -12.7, "ωB97M(2)": -16.5, "CCSD(T)": -15.8}, "spread_across_methods_in_powers_of_ten": 3.8, "in_ωB97M-V": {"set_by": "the products' parting", "ΔH_kJ_per_mol": 325, "log10_of_the_prefactor_of_exp(−ΔH/RT)_per_s": 19.6}}, "300 °C": {"log10_of_the_rate_per_s": {"PBE0-D3(BJ)": -8.3, "r²SCAN-D4": -7.0, "ωB97M(2)": -10.2, "CCSD(T)": -9.6}, "spread_across_methods_in_powers_of_ten": 3.1, "in_ωB97M-V": {"set_by": "the products' parting", "ΔH_kJ_per_mol": 324, "log10_of_the_prefactor_of_exp(−ΔH/RT)_per_s": 19.5}}, "400 °C": {"log10_of_the_rate_per_s": {"PBE0-D3(BJ)": -4.1, "r²SCAN-D4": -3.1, "ωB97M(2)": -5.8, "CCSD(T)": -5.3}, "spread_across_methods_in_powers_of_ten": 2.7, "in_ωB97M-V": {"set_by": "the products' parting", "ΔH_kJ_per_mol": 323, "log10_of_the_prefactor_of_exp(−ΔH/RT)_per_s": 19.4}}}, "species": [{"species": "SiCpMe3", "name": "(cyclopentadienyl)trimethylsilane", "formula": "C8H14Si", "spin": "singlet", "starts_relaxed": {"by the learned potential": 32, "by DFT, until clearly higher": 1}, "in_PBE0-D3(BJ)": {"bonds_to_the_centre": [{"ligand": "Cp", "count": 1, "binds": "by 1 of its 5 possible donor atoms", "distances_Å": {"Si–C": [1.923, 2.76, 2.761, 3.583, 3.583]}, "sum_of_those_bonds'_orders": 0.86, "relaxed_force_constant_N_per_m": 218, "ligand's_intrinsic_charge_e": -0.34}, {"ligand": "Me", "count": 3, "distances_Å": {"Si–C": 1.874}, "bond_order": 0.89, "relaxed_force_constant_N_per_m": 283, "ligand's_intrinsic_charge_e": -0.29}], "angles_degrees": {"C–Si–C": [109, 110], "C–Si–Cp": [108, 111]}, "centre's_charge_e": {"intrinsic": 1.2, "Bader": 2.82}, "dipole_moment_D": 1.1, "highest_filled_level_eV": -6.21, "orbital_gap_eV": 5.86, "zero_point_energy_kJ_per_mol": 509.9, "entropy_at_298_K_J_per_mol_K": 437, "strongest_harmonic_infrared_bands_[cm⁻¹,km/mol]": [[738, 110], [856, 118], [877, 110], [976, 100], [1272, 91]], "atoms_Å": "Si 0.000 0.000 0.000; C 1.447 1.724 -2.788; C 2.478 0.762 -2.474; C 2.460 0.515 -1.144; C 1.345 1.267 -0.533; C 0.799 2.064 -1.650; H 1.231 2.100 -3.779; H 3.147 0.313 -3.195; H 3.114 -0.153 -0.603; H 1.580 1.818 0.383; H -0.017 2.766 -1.557; C -1.451 0.957 0.700; H -1.143 1.600 1.527; H -2.214 0.272 1.078; H -1.916 1.586 -0.062; C -0.543 -1.035 -1.455; H -1.289 -1.766 -1.134; H 0.299 -1.575 -1.890; H -0.987 -0.417 -2.236; C 0.727 -1.087 1.341; H -0.030 -1.773 1.730; H 1.556 -1.687 0.960; H 1.097 -0.493 2.180"}}, {"species": "SiMe3", "name": "trimethylsilicon", "formula": "C3H9Si", "spin": "doublet", "⟨S²⟩_in_ωB97M-V": 0.751, "starts_relaxed": {"by the learned potential": 16, "by DFT, until clearly higher": 1}, "in_PBE0-D3(BJ)": {"bonds_to_the_centre": [{"ligand": "Me", "count": 3, "distances_Å": {"Si–C": 1.879}, "bond_order": 0.93, "relaxed_force_constant_N_per_m": 273, "ligand's_intrinsic_charge_e": -0.28}], "angles_degrees": {"C–Si–C": [110]}, "centre's_charge_e": {"intrinsic": 0.85, "Bader": 2.1}, "centre's_intrinsic_spin_population": 0.89, "dipole_moment_D": 0.73, "highest_filled_level_eV": -5.2, "orbital_gap_eV": 3.71, "zero_point_energy_kJ_per_mol": 287.4, "entropy_at_298_K_J_per_mol_K": 337, "strongest_harmonic_infrared_bands_[cm⁻¹,km/mol]": [[725, 30], [860, 192], [1261, 46], [3029, 30], [3112, 22]], "atoms_Å": "Si 0.000 0.000 0.000; C 0.054 0.152 1.872; H -0.564 -0.611 2.349; H 1.072 0.048 2.250; H -0.323 1.133 2.182; C 1.090 1.308 -0.794; H 0.731 2.309 -0.529; H 1.080 1.225 -1.882; H 2.124 1.222 -0.457; C -1.767 0.159 -0.618; H -2.412 -0.603 -0.177; H -2.173 1.140 -0.350; H -1.819 0.059 -1.704"}}, {"species": "Cp", "name": "cyclopentadienyl radical", "formula": "C5H5", "smiles": "[CH]1C=CC=C1", "spin": "doublet", "⟨S²⟩_in_ωB97M-V": 0.767}], "run_times": ["search over shapes, conformers and spins, with the learned potential OrbMol-v2, 3 runs (10 to 23 atoms): 18 to 123 s each on 4 vCPUs (AMD EPYC).", "PBE0-D3(BJ) relaxations and vibrations, in the DFT code (23 atoms): 109 s on 8 vCPUs (AMD EPYC).", "single points in four functionals, with PBE0's charges and bond orders, in the DFT code (23 atoms): 143 s on 8 vCPUs (AMD EPYC).", "PBE0-D3(BJ) relaxations and vibrations, in the DFT code, 2 runs (10 to 13 atoms): 28 to 30 s each on 4 vCPUs (AMD EPYC).", "single points in four functionals, with PBE0's charges and bond orders, in the DFT code, 2 runs (10 to 13 atoms): 47 to 54 s each on 4 vCPUs (AMD EPYC).", "CCSD(T) in a triple-zeta basis, and MP2 in a quadruple-zeta one, in the DFT code (23 atoms): 416 s on 32 vCPUs (Intel Xeon).", "CCSD(T) in a triple-zeta basis, and MP2 in a quadruple-zeta one, in the DFT code (13 atoms): 43 s on 16 vCPUs (AMD EPYC).", "CCSD(T) in a triple-zeta basis, and MP2 in a quadruple-zeta one, in the DFT code (10 atoms): 66 s on 8 vCPUs (AMD EPYC).", "PBE0-D3(BJ) single points of the two unrelaxed fragments, in the DFT code (13 atoms): 11 s on 8 vCPUs (AMD EPYC)."]}